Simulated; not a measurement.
{"formula": "GaAl3O6", "space_group": "P-1", "property": "self-trapping of a carrier as a small polaron", "of": {"carrier": "electron"}, "method": {"name": "r²SCAN supercell at one k-point, searched from several distortions in PBEsol, with the carrier's self-interaction avoided by taking its energy from an orbital of the distorted, neutral cell and its forces from a run with a twentieth of it, and corrected for the cell's size", "program": "VASP 6.6.1, with our DFT code for the permittivities, and pydefect 0.10.1 for the correction", "known_error": "In 34 cases in oxides and halides, of which only three were free holes, it agreed with measurement on whether a carrier traps itself."}, "notes": ["A starting distortion around a single atom was calculated for Ga, and for no other element.", "Only a few of the crystal's bonds and sites were distorted, so a trap elsewhere isn't ruled out.", "The remaining notes are on the crystal's structure and ground state.", "The gap in r²SCAN is typically 20 to 30% too narrow, by our tests."], "values": {"trapping_energy_eV": 0.0}, "structure": {"cell": {"a": 5.67, "b": 5.864, "c": 6.13, "alpha": 76.17, "beta": 76.28, "gamma": 89.99}, "sites": [["Ga", "2i", 0.2041, 0.2051, 0.181], ["Al", "2i", 0.2035, 0.7043, 0.1822], ["Al", "2i", 0.3173, 0.0799, 0.6822], ["Al", "2i", 0.3179, 0.579, 0.6813], ["O", "2i", 0.1093, 0.3299, 0.6803], ["O", "2i", 0.1165, 0.8329, 0.6678], ["O", "2i", 0.2577, 0.5078, 0.003], ["O", "2i", 0.2586, 0.9907, 0.0034], ["O", "2i", 0.433, 0.6613, 0.3453], ["O", "2i", 0.4389, 0.1643, 0.3518]], "relaxed_in": "r²SCAN", "starting_structure": "an ordered model of a disordered alloy, made by putting other elements into a structure from the Materials Project or the Crystallography Open Database and relaxing it with the learned potential PET-OMat"}, "ground_state": {"method": "r²SCAN", "program": "our DFT code", "energy_above_hull_meV_per_atom": 12, "magnetic_order": "none"}, "notes_on_the_results": {"notes": ["The supercell has 120 atoms, and its images lie 10.2 Å apart. In that cell, at one mean-value k-point, away from Γ, VASP relaxed two starting distortions with PBEsol, in which none bound the electron, and then the likeliest that hadn't stayed localised with r²SCAN. In r²SCAN, at that k-point, the undistorted cell's lowest empty orbital is 56% on O, 28% on Ga and 16% on Al, counting only what lies within spheres about the atoms, which would miss much of it if it is s-like.", "No self-trapped electron was found. Held on a single Ga (one with 4 O neighbours), it costs 0.4 eV more than a free one in PBEsol. From the likeliest other starting structure it spread too far to count as localised in both functionals, even when the forces that it exerts on the atoms were artificially increased. So the trapping energy is given as 0. A large polaron, wider than the cell, isn't ruled out."]}, "run_times": {"this_property": ["Our DFT code, r²SCAN single point (20 atoms, 48 k-points): 9 s on 4 vCPUs (Intel Xeon 6975P-C).", "Our DFT code, r²SCAN DFPT Γ-point phonons, permittivity and Born charges with their ground state (20 atoms, 48 k-points, further k-points of its own for the field's response): 4 s on one H100 GPU.", "pydefect, finite-size charge corrections, 2 runs: 3 s each on 4 vCPUs."]}}